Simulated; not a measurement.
{"formula": "SrAl2Se2S2", "space_group": "Cccm", "property": "lattice thermal conductivity", "of": {"temperature_K": 300}, "method": {"name": "the phonons' Boltzmann equation with three-phonon, four-phonon and isotope scattering, and wave-like tunnelling between branches, on forces from r²SCAN+rVV10", "program": "The DFT code, phono3py 4.13 and FourPhonon 1.3, with our own scripts for the force constants", "known_error": "In our test of r²SCAN near 300 K on 44 crystals that are bonded in three dimensions, it lay typically 13% above single crystals' measured values and 50% above polycrystals', and one in ten was off by a factor of 2."}, "notes": ["Se and S are ordered here on sites with like surroundings, over which a real sample may mix them at random. The conductivity is the ordered model's. Scattering by disorder is left out, so the disordered alloy's may be several times lower, above all where it mixes unlike masses.", "The conductivity is a mean over directions, for the perfect lattice as it is at 0 K, whether or not that survives to this temperature.", "The force constants were fitted to the forces in 100 randomly displaced supercells, with Born charges found by perturbation theory with r²SCAN.", "The strongest bonds set the cubic forces' share, which says little of a loosely held atom.", "The carriers' medians are weighted by the heat that each mode carries, and that of the free path needn't be the product of the other two. These medians follow whichever modes still carry the heat, so more scattering can raise them.", "The carriers' speed along a direction is only its part that way, and the figures that name no direction are of the mean.", "Branches are counted from the lowest at each wavevector.", "The phonons' mesh has 550 wavevectors, and a listed mode's share of the heat is that of all its equivalent wavevectors together. The modes nearest Γ also stand for the longer waves that the mesh misses, so their shares, and those of the lowest frequencies, depend on the mesh.", "Tunnelling between branches is in the conductivity, and is left out of the shares of the heat and of the medians.", "Wavevectors q are in the reciprocal axes of the conventional cell.", "The remaining notes are on the crystal's structure and ground state.", "The gap in r²SCAN+rVV10 is typically 20 to 30% too narrow, by our tests."], "structure": {"cell": {"a": 6.079, "b": 10.658, "c": 10.779}, "sites": [["Sr", "4a", 0, 0, 0.25], ["Al", "8l", 0.0076, 0.2616, 0], ["Se", "8k", 0.25, 0.25, 0.3322], ["S", "8l", 0.231, 0.0893, 0]], "relaxed_in": "r²SCAN+rVV10", "starting_structure": "a calculated one, made by putting other elements into a structure from the Materials Project or the Crystallography Open Database and relaxing it with the learned potential PET-OMat"}, "values": {"conductivity_W_per_m_K": 2.8, "conductivity_by_axis_W_per_m_K": {"a": 4.3, "b": 2.2, "c": 1.9}, "isotopically_pure_conductivity_W_per_m_K": 2.8, "conductivity_in_100_nm_grains_W_per_m_K": 2.0, "conductivity_by_axis_within_one_100_nm_grain_W_per_m_K": {"a": 3.0, "b": 1.7, "c": 1.3}, "frequency_below_which_heat_is_carried_in_100_nm_grains_cm-1": {"50%": 61, "90%": 183}, "percent_of_heat_by_the_lowest_three_branches_in_100_nm_grains": 50, "lattice_thermal_diffusivity_mm2_per_s": 1.9, "isochoric_heat_capacity_MJ_per_m3_K": 1.48, "heat_carriers": {"median_free_path_nm": 23, "median_speed_km_per_s": 2.3, "median_lifetime_ps": 9.8, "percent_of_heat_capacity_that_carries_half_the_heat": 1.2}, "heat_carriers_along_the_best_direction": {"median_speed_km_per_s": 1.8, "median_lifetime_ps": 8.4, "percent_of_heat_capacity_that_carries_half_the_heat": 0.92}, "heat_carriers_along_the_worst_direction": {"median_speed_km_per_s": 1.8, "median_lifetime_ps": 13, "percent_of_heat_capacity_that_carries_half_the_heat": 0.32}, "frequency_below_which_heat_is_carried_cm-1": {"50%": 45, "90%": 158}, "percent_of_heat_by_frequency_cm-1": {"0 to 50": 53, "50 to 100": 29, "100 to 150": 8, "150 to 200": 5, "200 to 250": 0, "250 to 300": 0, "300 to 350": 0, "350 to 400": 2, "over 400": 4}, "percent_of_heat_by_branch": {"1": 17, "2": 23, "3": 23, "4": 3, "5": 4, "6": 3, "7 to 42": 27}, "modes_that_carry_the_most_heat": [{"branch": 3, "at": "q = (1/11, 0, 0)", "equivalent_wavevectors": 2, "frequency_cm-1": 29, "speed_km_per_s": 5.5, "lifetime_ps": 110, "percent_of_heat": 7.8}, {"branch": 3, "at": "q = (1/11, 0, 1/5)", "equivalent_wavevectors": 4, "frequency_cm-1": 37, "speed_km_per_s": 4.5, "lifetime_ps": 26, "percent_of_heat": 2.7}, {"branch": 3, "at": "q = (0, 0, 1/5)", "equivalent_wavevectors": 2, "frequency_cm-1": 26, "speed_km_per_s": 4.1, "lifetime_ps": 40, "percent_of_heat": 2.2}, {"branch": 1, "at": "q = (1/11, 0, 0)", "equivalent_wavevectors": 2, "frequency_cm-1": 14, "speed_km_per_s": 2.7, "lifetime_ps": 120, "percent_of_heat": 2.1}, {"branch": 2, "at": "q = (1/11, 0, 1/5)", "equivalent_wavevectors": 4, "frequency_cm-1": 23, "speed_km_per_s": 2.8, "lifetime_ps": 53, "percent_of_heat": 2.1}, {"branch": 2, "at": "q = (0, 0, 1/5)", "equivalent_wavevectors": 2, "frequency_cm-1": 17, "speed_km_per_s": 2.7, "lifetime_ps": 84, "percent_of_heat": 2.0}, {"branch": 2, "at": "q = (1/11, 1/5, 0)", "equivalent_wavevectors": 4, "frequency_cm-1": 24, "speed_km_per_s": 2.9, "lifetime_ps": 45, "percent_of_heat": 1.9}, {"branch": 3, "at": "q = (0, 1/5, 0)", "equivalent_wavevectors": 2, "frequency_cm-1": 27, "speed_km_per_s": 4.2, "lifetime_ps": 30, "percent_of_heat": 1.7}], "heat_capacity_weighted_anharmonic_linewidth_percent_of_frequency": 1.6, "cubic_forces_at_classical_thermal_displacements_percent_of_harmonic": 17, "four_phonon_percent_of_heat_carrying_phonons_scattering": 7, "tunnelling_percent_of_conductivity": 5}, "ground_state": {"method": "r²SCAN+rVV10", "program": "dft", "energy_above_hull_meV_per_atom": 11, "magnetic_order": "none"}, "notes_on_the_results": {"notes": ["The conductivity would be 8% higher without four-phonon scattering, and unchanged in the relaxation-time approximation.", "Our own correction for the longest sound waves, which phono3py's mesh samples poorly, gives 12% of the conductivity.", "The grains' walls are taken to scatter every phonon. The conductivity in grains includes 0.13 W/(m K) of tunnelling, which was calculated again with the walls' scattering added to the modes' widths. The values by axis within one grain include tunnelling.", "Tunnelling isn't calculated again for the mean values without four-phonon scattering and with one isotope of each element, but is held at 0.13 W/(m K).", "By the fitted force constants, the lowest optical mode at Γ is 53 cm⁻¹, with 71% of its kinetic energy on Sr and 26% on Se; and the lowest mode of the waves that double the cell, at q = (0, 0, 1/2), is 34 cm⁻¹, moving the atoms mostly along b, with 45% of its kinetic energy on Se, 27% on Sr, 16% on S and 13% on Al. Under 40 cm⁻¹ the fit can be off by tens of cm⁻¹, and can hide a weak instability. A mode can be low because its atoms are heavy, so these shares needn't show which atom is held most loosely.", "A separate calculation of its harmonic spectrum, by frozen waves, found no imaginary mode at its own wavevectors."]}, "run_times": {"this_property": ["Drawing of randomly displaced supercells: 1 s on 4 vCPUs (AMD EPYC).", "r²SCAN+rVV10 single point, 104 runs: from 6 s (42 atoms, 2×2×2 k-mesh) to 29 s (70 atoms, 12 k-points) on 16 vCPUs (AMD EPYC), summing to 27 min.", "r²SCAN DFPT permittivity and Born charges with their ground state (14 atoms, 32 k-points, further k-points of its own for the field's response): 21 s on 16 vCPUs (AMD EPYC).", "phono3py and FourPhonon, phonon Boltzmann transport with three-phonon scattering and randomly sampled four-phonon processes, after a fit of force constants to given forces (14 atoms, 550 three-phonon q-points): 4.0 min on 16 vCPUs (AMD EPYC).", "Together these used 8.3 vCPU-hours."]}}